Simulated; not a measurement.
{"formula": "PtS2", "space_group": "R-3m", "property": "one free layer's structure and bands, and the energy to peel it off the crystal", "method": {"name": "r²SCAN+rVV10, with HSE06 for the gap that is marked so", "program": "dft", "known_error": "In our tests its exfoliation energies lay within the wide scatter of measurements for three crystals and 35% under the one measurement for a fourth, the gaps of 11 monolayers were on average a fifth narrower than tunnelling spectra give on a substrate (which itself narrows them), and the ionisation energies of three dichalcogenides were within 0.15 eV of the usual values on a substrate, so that with the narrow gaps their affinities came out 0.4 to 0.6 eV too large, while wide-gap BN's ionisation energy was 1.5 eV too small. Those tests were all without HSE06."}, "notes": ["The layer's other figures leave out spin–orbit coupling.", "The shortest contact between the crystal's layers is S–S.", "The layer was relaxed with about 14 Å of vacuum between its images, keeping its symmetry, and wasn't tested for distortions or unstable vibrations. Its cell is converged to about 0.3% by its stress, with any steps made between relaxations in fixed cells.", "The space group and the ground state are the bulk crystal's, as are the sizes of the errors in the later notes, though their warnings about the method hold for the layer too.", "The remaining notes are on the crystal's structure and ground state.", "The gap in r²SCAN+rVV10 is typically 20 to 30% too narrow, by our tests."], "caution": "Some of these results are doubtful; see the notes after them.", "values": {"exfoliation_energy_meV_per_Å2": 11.5, "exfoliation_energy_meV_per_atom": 41, "exfoliation_energy_from_a_better_stacking_meV_per_Å2": 21.4, "layer_band_gap_eV": 2.06, "layer_gap_is_direct": false, "layer_least_direct_gap_eV": 2.19, "layer_valence_top_at": "a point 0.5 of the way from Γ to K", "layer_conduction_bottom_at": "a point 0.5 of the way from Γ to M", "layer_band_gap_hse06_eV": 2.7, "layer_band_gap_with_spin_orbit_eV": 2.01, "layer_ionisation_energy_eV": 6.68, "layer_electron_affinity_eV": 4.62, "layer_magnetic_order": "none", "layer_thickness_between_outermost_nuclei_Å": 2.49, "layer_strain_when_freed_percent": 0.0, "layer_spacing_in_the_crystal_Å": 6.19, "shortest_contact_between_layers_Å": 3.69}, "structure": {"free_layer": {"layer_group_in_its_standard_setting": "p-3m1", "cell": {"a": 3.523, "b": 3.523, "gamma": 120.0}, "columns": ["element", "x", "y", "height_Å"], "atoms": [["Pt", 0.0, 0.0, 0.0], ["S", 0.6667, 0.3333, -1.247], ["S", 0.3333, 0.6667, 1.247]], "relaxed_in": "r²SCAN+rVV10"}, "bulk_crystal": {"cell": {"a": 3.523, "c": 18.561}, "sites": [["Pt", "3a", 0, 0, 0], ["S", "6c", 0, 0, 0.4005]], "relaxed_in": "r²SCAN+rVV10", "starting_structure": "a calculated one from the Alexandria database"}}, "ground_state": {"method": "r²SCAN+rVV10", "program": "dft", "energy_above_hull_meV_per_atom": 38, "magnetic_order": "none"}, "notes_on_the_results": {"notes": ["By an estimate from runs of rigid layers, the crystal would gain 9.9 meV/Å² by sliding its layers to another stacking.", "Where the edges lie is less sure than the gap, since other valleys may come close.", "In HSE06, by the DFT code, at the same positions and without spin–orbit coupling, the layer's gap is 2.70 eV, indirect by 0.17 eV. The crystal's gap in HSE06 is 2.07 eV.", "In the DFT code's r²SCAN+rVV10, the layer's gap is 2.01 eV with spin–orbit coupling and 2.06 eV without.", "The remaining notes are on the crystal's structure and ground state.", "The crystal lies 38 meV per atom above another structure of this formula, a measured one (COD 1541044) in space group P-3m1."]}, "run_times": {"this_property": ["r²SCAN+rVV10 single point, 24 runs (3 atoms): from 3 s to 7 s (both of those: 245 k-points) on 4 vCPUs, summing to 2.2 min.", "r²SCAN+rVV10 relaxation in a fixed cell (3 atoms, 49 k-points, cell with vacuum, 2 steps): 6 s on 4 vCPUs (Intel Xeon).", "r²SCAN+rVV10 single point with band energies, 8 runs (3 atoms, 49 k-points, cell with vacuum): from 4 s (bands at 7 k-points) to 8 s (bands at 22 k-points) on 4 vCPUs, summing to 48 s.", "HSE06 single point with band energies, 2 runs (3 atoms): 11 s (256 k-points, bands at 5 k-points) and 12 s (98 k-points, bands at 7 k-points, cell with vacuum) on 16 vCPUs (AMD EPYC).", "r²SCAN+rVV10+SOC single point with band energies (3 atoms, 36 k-points, bands at 14 k-points, cell with vacuum): 8 s on 4 vCPUs (Intel Xeon).", "Together these used 19 vCPU-minutes."]}}